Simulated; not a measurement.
{"material": "amorphous Si₇₃Al₂₇ oxynitride with 63% N", "nominal_atomic_percent": {"Al": 11.17, "N": 36.95, "O": 21.7, "Si": 30.19}, "how_its_cells_were_made": "The learned potential PET-MAD-S 1.6 cooled 6 melts of about 100 atoms (starting temperature 3900 to 4200 K) at 86 to 93 K/ps, with its pressure corrected to DFT's, to 45% of their starting temperature, and then to 300 K in a few ps. VASP, in r²SCAN+rVV10 without spin, then relaxed each glass's atoms and volume at 0 K. Springs kept the hot anions from pairing. So fast a quench leaves more disorder than a real glass has, and the composition may really crystallise or unmix.", "cell": "Number 5 of 6. One cell's values scatter about the glass's.", "atoms_in_the_cell": {"Al": 11, "N": 37, "O": 21, "Si": 30}, "structure": {"method": "A learned potential's quench, last relaxed in r²SCAN+rVV10 by our DFT code.", "cubic_cell_side_angstrom": 10.276, "positions_angstrom": {"Al": [[6.16, 5.1, 9.64], [7.13, 10.16, 9.12], [1.78, 7.74, 3.14], [8.72, 2.49, 6.43], [3.53, 4.25, 0.14], [7.16, 8.66, 1.74], [8.34, 6.86, 4.33], [1.75, 10.27, 6.95], [4.09, 1.21, 8.58], [9.59, 6.31, 1.97], [8.47, 4.8, 8.43]], "N": [[5.12, 0.42, 4.06], [7.74, 7.0, 2.49], [9.72, 4.87, 0.81], [7.35, 6.17, 8.78], [7.44, 3.64, 9.97], [2.72, 9.32, 3.02], [4.62, 1.38, 6.69], [2.75, 6.31, 7.17], [7.77, 4.0, 6.97], [0.86, 7.5, 1.45], [5.18, 7.67, 7.71], [5.26, 8.79, 2.09], [2.61, 5.79, 4.24], [3.61, 4.19, 2.06], [6.32, 9.3, 5.89], [7.62, 1.02, 6.13], [10.14, 7.24, 7.05], [7.96, 8.9, 7.95], [8.81, 8.54, 5.0], [1.19, 3.54, 3.45], [2.88, 1.64, 2.13], [2.1, 5.4, 10.28], [9.97, 6.03, 3.73], [4.04, 0.08, 10.19], [2.75, 3.39, 7.14], [3.49, 7.75, 9.93], [6.35, 8.67, 10.03], [8.98, 9.29, 1.44], [1.47, 7.98, 4.97], [4.25, 7.93, 4.94], [4.54, 4.79, 8.96], [9.23, 2.27, 1.87], [7.54, 4.32, 2.32], [5.65, 1.88, 1.37], [7.99, 0.99, 10.23], [10.26, 9.73, 6.86], [0.02, 5.08, 8.46]], "O": [[5.77, 5.8, 0.89], [9.07, 2.88, 4.45], [6.82, 6.73, 5.88], [0.01, 2.4, 7.24], [0.58, 0.9, 3.38], [2.78, 8.94, 7.47], [5.35, 5.82, 3.38], [1.14, 10.2, 1.02], [0.13, 8.59, 9.45], [3.61, 2.95, 4.5], [3.18, 6.85, 2.08], [7.39, 4.93, 4.67], [5.08, 4.84, 6.33], [2.15, 1.07, 5.64], [6.52, 2.5, 3.96], [1.13, 3.07, 9.6], [3.75, 2.53, 9.94], [5.98, 1.33, 8.9], [7.39, 0.34, 2.6], [0.72, 4.92, 5.89], [2.17, 1.14, 8.27]], "Si": [[1.41, 2.6, 8.04], [0.05, 8.38, 5.73], [1.85, 0.34, 2.45], [2.82, 7.07, 5.43], [7.98, 9.6, 6.14], [0.67, 4.62, 9.93], [0.78, 5.86, 7.2], [4.04, 1.45, 0.87], [5.56, 7.86, 6.04], [6.07, 1.28, 2.94], [2.84, 3.06, 3.06], [5.85, 0.66, 5.73], [7.68, 3.59, 3.81], [3.53, 7.72, 8.2], [8.53, 3.72, 1.09], [0.17, 8.93, 0.76], [9.7, 8.58, 8.02], [3.31, 2.17, 5.91], [4.7, 8.89, 0.43], [8.61, 0.67, 1.47], [4.35, 9.2, 3.53], [6.7, 5.04, 6.19], [10.23, 2.39, 3.28], [3.84, 4.72, 7.45], [0.97, 5.06, 4.29], [6.7, 7.68, 8.63], [3.8, 5.58, 2.97], [6.56, 5.76, 2.27], [6.7, 2.08, 10.2], [2.37, 6.9, 0.63]]}}, "density": {"method": "The volume that VASP's r²SCAN+rVV10 gave after the learned potential's quench.", "known_error": "It was 4% from the measured density (root mean square) in 45 oxide glasses and dense films.", "g_per_cm3": 3.05}, "thermal_conductivity": {"method": "Calculated by the harmonic theory of Allen and Feldman, in r²SCAN+rVV10 without spin, by our plane-wave PAW DFT code. That relaxed the cell's atoms again at its volume, to 0.003 eV/Å, and found its force constants by perturbation theory, at 500 eV and Γ. They were interpolated to 4×4×4 wavevectors, with the long-ranged forces of the Born charges. A mode's diffusivity sums its couplings to the others by the heat flux, and we gave that sum's delta function a Gaussian's standard deviation of 1.7 meV, which is four spacings of the lower half of the modes. The modes have Bose–Einstein statistics, and the structure is frozen at every temperature. Anharmonicity, the long free paths of sound waves, any electrons' heat and a film's interfaces are left out.", "known_error": "It usually reads low, and it failed its check on films. For about 55 bulk oxide glasses at room temperature, it gave a median 0.8 of the measured value, and 0.65 to 1.1 for eight in ten. About a quarter of those were measured as diffusivities, which we multiplied by our own heat capacities. For 19 oxide and nitride films the median was 0.8 too, but that range was 0.5 to 1.6, and it predicted the changes between one laboratory's films no better than assuming none. In–Zn and In–Ga–Zn oxides read 0.45 to 0.75, and no oxide of Hf or Zr could be checked. Other temperatures are nearly unchecked, and the cold values can be much lower still, as Si₃N₄'s was at 100 K.", "cautions": ["Some of these results are doubtful; see the notes after them."], "at_300_k_w_per_m_k": 1.37, "along_x_y_and_z_at_300_k_w_per_m_k": [1.42, 1.36, 1.33], "by_temperature_w_per_m_k": {"100 K": 0.516, "150 K": 0.826, "200 K": 1.06, "250 K": 1.24, "300 K": 1.37, "400 K": 1.55, "500 K": 1.65, "600 K": 1.72}, "notes_on_the_results": {"cautions": ["In this cell, halving or doubling the Gaussian changes the value at 100 K by 12%."]}}, "dielectric_response": {"method": "Perturbation theory in r²SCAN+rVV10 by our DFT code, on a shifted 2×2×2 mesh, with the ions' part from the harmonic modes at Γ. One soft mode can dominate that part in a cell.", "known_error": "These weren't themselves checked against measurements. In 356 oxide cells both constants were a median 2% above those of a method in VASP, whose static constant erred by about 25% against measured oxides. That one was 1.6 to 1.8 times too high for five of nine films with much La or Zr, and only 0.4 to 0.6 of the four highest measured constants, those of Nb₂O₅, SrTa₂O₆, LaLuO₃ and a bismuth borate.", "electronic_dielectric_constant": 3.63, "static_dielectric_constant": 8.55, "mean_born_charges_e": {"Al": 2.85, "N": -2.35, "O": -1.98, "Si": 3.24}}, "run_times": ["r²SCAN+rVV10 relaxation, perturbation theory with a field and Allen–Feldman sums in our DFT code (99 atoms): 350 s on 16 vCPUs (AMD EPYC)."]}